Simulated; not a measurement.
{"formula": "Ag2Au5Sb", "space_group": "Cmmm", "property": "plasma frequency and Fermi velocity", "method": {"name": "r²SCAN", "program": "The DFT code and BoltzTraP2 26.3.1", "known_error": "In our tests on 28 metals, its plasma frequencies missed the measured ones by 13% in the median and were mostly too high, most of all in the magnets Fe and FeSn, at 1.7 and 2.6 times the measured."}, "notes": ["BoltzTraP2 interpolated the bands from 2120 irreducible k-points. The sums over the Fermi surface are at 300 K, without spin–orbit coupling. The plasma frequency is Drude's, unscreened. All electrons are taken to have one mean free path λ, which isn't calculated. Correlations that make electrons heavier are left out."], "structure": {"cell": {"a": 8.281, "b": 8.264, "c": 8.614}, "sites": [["Ag", "4g", 0.2514, 0, 0], ["Ag", "4k", 0, 0, 0.2359], ["Au", "4i", 0, 0.2488, 0], ["Au", "4j", 0, 0.2402, 0.5], ["Au", "4l", 0, 0.5, 0.2409], ["Au", "8m", 0.25, 0.25, 0.2373], ["Sb", "4h", 0.2544, 0, 0.5]], "relaxed_in": "r²SCAN", "starting_structure": "a calculated one from the Alexandria database"}, "values": {"plasma_frequency_eV": 5.19, "rms_fermi_velocity_1e5_m_per_s": 8.05, "resistivity_times_mean_free_path_1e-16_ohm_m2": 15.4, "lowest_plasma_frequency_eV": 5.06, "highest_plasma_frequency_eV": 5.29, "resistivity_times_mean_free_path_along_best_axis_1e-16_ohm_m2": 15.0, "resistivity_times_mean_free_path_along_worst_axis_1e-16_ohm_m2": 15.9}, "ground_state": {"method": "r²SCAN", "program": "dft", "energy_above_hull_meV_per_atom": 79, "magnetic_order": "none"}, "notes_on_the_results": {"notes": ["The plasma frequency is 5.29 eV along a, 5.21 along b and 5.06 along c, with a root mean square of 5.19. On their own k-mesh, these sums have 0.29 states per eV and atom at the Fermi level.", "The resistivity times λ is 15.0 × 10⁻¹⁶ Ω m² along a, 15.4 along b and 15.9 along c, with a harmonic mean of 15.4."]}, "run_times": {"this_property": ["r²SCAN single point with band energies, 13 runs (16 atoms, 150 k-points): from 12 s (bands at 129 k-points) to 90 s (bands at 320 k-points) on 16 vCPUs, summing to 13 min.", "BoltzTraP2, band interpolation and Boltzmann transport, 5 runs (16 atoms, 6 bands): from 7 s (55 irreducible k-points) to 27 s (2,120 irreducible k-points) on 4 vCPUs (Intel Xeon), summing to 60 s.", "Together these used 3.5 vCPU-hours."]}}